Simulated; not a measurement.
{"formula": "CaAcAl3O7", "space_group": "Cmm2", "property": "electric field gradients and quadrupole couplings", "method": {"name": "r²SCAN", "program": "dft", "known_error": "In our tests on 74 crystals, 83 quadrupole couplings of various elements lay typically 10% from the measured ones, and within 25% four times in five, though small ones can be far off."}, "notes": ["The gradients are for atoms at rest. Vzz is the tensor's principal value of largest size. A coupling is the size of eQVzz/h, for the isotope's tabulated quadrupole moment Q (Stone, IAEA, INDC(NDS)-0833, 2021). A site's number counts its element's sites in the structure's order.", "We haven't compared a gradient at Ac with measurement, so the known error doesn't cover it.", "The values leave out spin–orbit coupling.", "The remaining notes are on the crystal's structure and ground state.", "The gap in r²SCAN is typically 20 to 30% too narrow, by our tests."], "caution": "Some of these results are doubtful; see the notes after them.", "structure": {"cell": {"a": 10.909, "b": 11.333, "c": 5.221}, "sites": [["Ca", "4d", 0.1573, 0, 0], ["Al", "4c", 0.25, 0.25, 0.469], ["Al", "4d", 0.35, 0, 0.445], ["Al", "4e", 0, 0.1364, 0.5189], ["Ac", "4e", 0, 0.334, 0.9768], ["O", "2a", 0, 0, 0.6719], ["O", "2b", 0, 0.5, 0.3224], ["O", "4d", 0.3524, 0, 0.7773], ["O", "4e", 0, 0.1344, 0.1868], ["O", "8f", 0.124, 0.2127, 0.6601], ["O", "8f", 0.2122, 0.3757, 0.2843]], "relaxed_in": "r²SCAN", "starting_structure": "a guess, made by putting other elements into another crystal's structure, and relaxing or resizing it with learned potentials"}, "values": {"sites": {"Ca": {"Vzz_1e21_V_per_m2": -3.52, "asymmetry": 0.29, "isotope": "43Ca", "quadrupole_coupling_size_MHz": 3.47, "highest_NQR_line_MHz": 0.738}, "Al1": {"Vzz_1e21_V_per_m2": 0.87, "asymmetry": 0.38, "Vzz_axis": "along c", "isotope": "27Al", "quadrupole_coupling_size_MHz": 3.1, "highest_NQR_line_MHz": 0.905}, "Al2": {"Vzz_1e21_V_per_m2": -2.05, "asymmetry": 0.45, "Vzz_axis": "towards a neighbouring O", "isotope": "27Al", "quadrupole_coupling_size_MHz": 7.25, "highest_NQR_line_MHz": 2.1}, "Al3": {"Vzz_1e21_V_per_m2": -1.78, "asymmetry": 0.48, "Vzz_axis": "towards a neighbouring O", "isotope": "27Al", "quadrupole_coupling_size_MHz": 6.3, "highest_NQR_line_MHz": 1.81}, "Ac": {"Vzz_1e21_V_per_m2": -36.6, "asymmetry": 0.1}, "O1": {"Vzz_1e21_V_per_m2": -0.95, "asymmetry": 0.59, "isotope": "17O", "quadrupole_coupling_size_MHz": 0.588, "highest_NQR_line_MHz": 0.167}, "O2": {"Vzz_1e21_V_per_m2": 1.46, "asymmetry": 0.84, "isotope": "17O", "quadrupole_coupling_size_MHz": 0.903, "highest_NQR_line_MHz": 0.245}, "O3": {"Vzz_1e21_V_per_m2": 1.77, "asymmetry": 0.08, "isotope": "17O", "quadrupole_coupling_size_MHz": 1.1, "highest_NQR_line_MHz": 0.328}, "O4": {"Vzz_1e21_V_per_m2": 1.57, "asymmetry": 0.27, "isotope": "17O", "quadrupole_coupling_size_MHz": 0.972, "highest_NQR_line_MHz": 0.287}, "O5": {"Vzz_1e21_V_per_m2": -1.63, "asymmetry": 0.84, "isotope": "17O", "quadrupole_coupling_size_MHz": 1.01, "highest_NQR_line_MHz": 0.275}, "O6": {"Vzz_1e21_V_per_m2": 2.32, "asymmetry": 0.69, "isotope": "17O", "quadrupole_coupling_size_MHz": 1.44, "highest_NQR_line_MHz": 0.4}}}, "ground_state": {"method": "r²SCAN", "program": "dft", "energy_above_hull_meV_per_atom": 1, "magnetic_order": "none"}, "notes_on_the_results": {"notes": ["By Löwdin's projections, Al1's p orbital along the axis of Vzz holds 0.40 electrons, and the two across it 0.41 each on average; Al2's p orbital along the axis of Vzz holds 0.44 electrons, and the two across it 0.41 each on average; Al3's p orbital along the axis of Vzz holds 0.44 electrons, and the two across it 0.41 each on average. These counts move charge from anions to cations, so they compare only between sites with like neighbours, and to about 0.03 electron. In our tests an imbalance of under 0.2 electron followed the gradient poorly.", "Where the asymmetry is near 1, Vzz's sign and axis say little."]}, "run_times": {"this_property": ["r²SCAN single point with electric field gradients (24 atoms, 128 k-points): 17 s on 16 vCPUs (Intel Xeon).", "r²SCAN single point (24 atoms, 128 k-points): 28 s on 16 vCPUs (Intel Xeon).", "Together these used 12 vCPU-minutes."]}}